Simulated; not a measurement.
{"formula": "C14H14N2NiO5S2", "space_group": "P-1", "property": "band gap", "method": {"name": "HSE06, without phonons or spin–orbit coupling", "program": "dft", "known_error": "In our tests on 44 magnetic insulators of 3d metals, HSE06 missed the measured gap, mostly an edge of absorption, by 0.7 eV on average, and was usually too wide."}, "notes": ["HSE06's band edges were sought on its k-mesh, at points where the ground state's bands lie at or near their edges, and where its own levels pointed to a narrower gap. So a place that symmetry doesn't fix is usually taken from those bands, and is only rough.", "Excitations within a partly filled d shell can absorb light far below this gap.", "Coordinates of k are in the reciprocal axes of the conventional cell.", "The remaining notes are on the crystal's structure and ground state.", "r²SCAN+rVV10 can choose the wrong magnetic order, or give one to a crystal that really has none."], "caution": "The crystal's structure or ground state is in some doubt; see the notes after the results.", "values": {"band_gap_eV": 4.19, "gap_type": "indirect, but nearly direct", "valence_top_at": "zone-boundary point k = (0, 0.5, 0.5)", "conduction_bottom_at": "near k = (0.27, 0.25, 0.08)", "least_direct_gap_eV": 4.21, "least_direct_gap_at": "Γ"}, "structure": {"cell": {"a": 8.06, "b": 10.137, "c": 10.72, "alpha": 67.05, "beta": 70.96, "gamma": 86.67}, "sites": [["N", "2i", 0.1166, 0.1223, 0.1663], ["N", "2i", 0.1347, 0.5484, 0.7286], ["H", "2i", 0.0817, 0.5086, 0.308], ["H", "2i", 0.0548, 0.3048, 0.6106], ["H", "2i", 0.12, 1.0008, 0.3714], ["H", "2i", 0.123, 0.2234, 0.9566], ["H", "2i", 0.1613, 0.0873, 0.6064], ["H", "2i", 0.1864, 0.521, 0.0343], ["H", "2i", 0.2649, 0.8018, 0.3146], ["H", "2i", 0.2615, 0.0331, 0.8806], ["H", "2i", 0.2687, 0.4241, 0.1533], ["H", "2i", 0.3478, 0.0677, 0.4773], ["H", "2i", 0.3697, 0.5856, 0.7548], ["H", "2i", 0.474, 0.9154, 0.8048], ["H", "2i", 0.4821, 0.2649, 0.1615], ["H", "2i", 0.5266, 0.409, 0.6728], ["Ni", "2i", 0.0068, 0.7111, 0.7828], ["C", "2i", 0.0528, 0.4691, 0.6876], ["C", "2i", 0.1309, 0.364, 0.641], ["C", "2i", 0.1558, 0.0047, 0.2634], ["C", "2i", 0.156, 0.1276, 0.0328], ["C", "2i", 0.2198, 0.256, 0.3936], ["C", "2i", 0.2359, 0.8928, 0.231], ["C", "2i", 0.2338, 0.0195, 0.991], ["C", "2i", 0.2597, 0.7758, 0.8356], ["C", "2i", 0.2784, 0.8989, 0.091], ["C", "2i", 0.2755, 0.1469, 0.5154], ["C", "2i", 0.3013, 0.5217, 0.7238], ["C", "2i", 0.3056, 0.3381, 0.6341], ["C", "2i", 0.3906, 0.4202, 0.6774], ["C", "2i", 0.4184, 0.8047, 0.87], ["O", "2i", 0.072, 0.221, 0.3923], ["O", "2i", 0.1357, 0.6835, 0.9314], ["O", "2i", 0.2161, 0.4226, 0.0822], ["O", "2i", 0.2577, 0.8384, 0.7098], ["O", "2i", 0.3206, 0.3645, 0.3041], ["S", "2i", 0.3878, 0.7578, 0.0561], ["S", "2i", 0.4257, 0.2145, 0.5727]], "relaxed_in": "r²SCAN+rVV10", "starting_structure": "a measured one from the Crystallography Open Database"}, "ground_state": {"method": "r²SCAN+rVV10", "program": "dft", "energy_above_hull_meV_per_atom": 205, "band_gap_eV": 2.92, "magnetic_order": "antiferromagnetic", "kind_of_order_is_decided_in_this_method": false}, "notes_on_the_results": {"notes": ["The remaining notes are on the crystal's structure and ground state.", "The magnetic order is undecided, since the lowest states are too close to rank with confidence."]}, "run_times": {"this_property": ["HSE06 single point with band energies (76 atoms, 12 k-points, bands at 8 k-points, spin-polarised): 2.2 min on 32 vCPUs (AMD EPYC)."]}}